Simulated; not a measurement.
{"formula": "Ir3Zn2", "space_group": "R-3m", "property": "orbital make-up of the electronic states", "method": {"name": "r²SCAN, with Löwdin's projections of the states", "program": "our DFT code", "known_error": "In our tests on 61 crystals, our DFT code and VASP agreed within 0.05 eV on a centre and 1 point on a share nine times in ten, but another choice of orbitals often changes a share by 10 to 60% of itself, and typically moves a centre by 0.1 eV, or by 0.3 for an early metal's d and 0.7 for a metal's p."}, "notes": ["Our DFT code projects the states on free atoms' orbitals, made orthogonal by Löwdin's method, and our own script averages over energy, so counts and shares are approximate.", "A shell's centre is the mean energy of the middle 80% of its filled states, over all its element's atoms, and its marks are the means around their 10% and 90% points. Its count includes its share of the bonds, so a formally empty shell has one too.", "In our tests against measurement (in arXiv:1505.05245 and arXiv:2007.11150), r²SCAN put the d states of Zn and Cd 1.6 to 3.2 eV too high.", "Energies are from the Fermi level, and states are counted down to −12 eV, or −17 for Zn 3d. A shell may have gaps between its marks, so its centre is a mean and needn't be a level. Weight in a distant band can pull a mark far out, and the centre too.", "Densities of states are of both spins, and are converged to about 5%, except beside narrow peaks and in dips. Those at the Fermi level are averaged over about 0.1 eV, so beside a steep edge they take in its tail.", "The rest of the states lies in shells that aren't named, such as most elements' outer s, or in no orbital, as between the atoms. Most metals' empty p shells aren't projected on, so their neighbours' counts and shares take in part of that weight.", "These states are calculated without spin–orbit coupling, which would split Ir 5d."], "values": {"filled_shells": {"Ir 5d": {"electrons_per_atom": 8.1, "centre_eV": -3.32, "lower_mark_eV": -6.4, "upper_mark_eV": -0.7}, "Zn 3d": {"electrons_per_atom": 10.0, "centre_eV": -7.47, "lower_mark_eV": -8.0, "upper_mark_eV": -6.4}}, "states_at_the_fermi_level_per_eV_per_atom": 0.44, "mean_states_per_eV_per_atom_in_ranges_from_the_fermi_level": {"−1.5 to 0 eV": 0.87, "−0.3 to 0 eV": 0.65, "0 to 0.3 eV": 0.59, "0 to 1.5 eV": 0.52}, "shares_at_the_fermi_level_percent": {"Ir 5d": 85, "Zn 3d": 1, "the rest": 13}, "states_at_the_fermi_level_per_eV_per_atom_of_its_element": {"Ir 5d": 0.62, "Zn 3d": 0.013}}, "structure": {"cell": {"a": 2.746, "c": 31.96}, "sites": [["Ir", "3a", 0, 0, 0], ["Ir", "6c", 0, 0, 0.2008], ["Zn", "6c", 0, 0, 0.3995]], "relaxed_in": "r²SCAN", "starting_structure": "a calculated one from the Alexandria database"}, "ground_state": {"method": "r²SCAN", "program": "our DFT code", "energy_above_hull_meV_per_atom": 50, "magnetic_order": "none"}, "notes_on_the_results": {"notes": ["Within 1.5 eV of the Fermi level the density of states, per eV and atom and averaged over about 0.1 eV, is highest (1.31) at −1.10 eV. It stays above half of that from −1.48 to −0.12 eV. Within 1.5 eV of the Fermi level it is lowest (0.43) at +0.70 eV."]}, "run_times": {"this_property": ["Our DFT code, r²SCAN single point with density of states (5 atoms, 15×15×15 k-mesh, 27×27×27 k-mesh for the density of states): 28 s on 16 vCPUs (AMD EPYC)."]}}